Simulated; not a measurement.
{"formula": "K4SrNp3O12", "space_group": "Im-3m", "property": "band gap", "method": {"name": "HSE06, without phonons or spin–orbit coupling", "program": "dft", "known_error": "We have no test on such magnets, and in our tests on four magnetic dioxides of actinides HSE06 missed the measured gap by 0.3 eV on average."}, "notes": ["Spin–orbit coupling, which is left out, splits a partly filled f shell, and may change this gap markedly.", "The remaining notes are on the crystal's structure and ground state.", "A partly filled 5f shell has several states in r²SCAN, and a calculation can end in one that is up to 0.1 eV per atom above the lowest, with another gap and another ranking of the magnetic orders.", "The ground state's moments on neptunium are the spins alone, without the orbital moments that spin–orbit coupling brings. The real moments on neptunium, and their order, may be quite different, or they may vanish.", "r²SCAN puts the filled 5f levels of neptunium too high and the empty ones too low, so the real gap may be much wider than r²SCAN's, as it was by 1.5 to 2 eV in our tests of three dioxides.", "r²SCAN can choose the wrong magnetic order, or give one to a crystal that really has none."], "caution": "The crystal's structure or ground state is in some doubt; see the notes after the results.", "values": {"band_gap_eV": 3.62, "gap_type": null, "least_direct_gap_eV": null, "band_gap_with_spin_orbit_eV": null}, "structure": {"cell": {"a": 8.637}, "sites": [["K", "8c", 0.25, 0.25, 0.25], ["Sr", "2a", 0, 0, 0], ["Np", "6b", 0, 0.5, 0.5], ["O", "12d", 0.25, 0, 0.5], ["O", "12e", 0.2794, 0, 0]], "relaxed_in": "r²SCAN", "starting_structure": "a calculated one from the Alexandria database"}, "ground_state": {"method": "r²SCAN", "program": "dft", "energy_above_hull_meV_per_atom": 0, "band_gap_eV": 1.72, "band_gap_with_spin_orbit_eV": 1.2, "magnetic_order": "antiferromagnetic"}, "notes_on_the_results": {"notes": ["Whether the gap is direct is left open, since the calculated cell, of 40 atoms, is nearly 8 copies of a smaller one, whose bands it folds together.", "HSE06 with spin–orbit coupling isn't set up here for magnets. The change that the coupling makes in r²SCAN would leave a gap of 3.10 eV, but what it does to this partly filled shell there needn't hold in HSE06.", "The remaining notes are on the crystal's structure and ground state.", "The ground state's band edges weren't searched for again with spin–orbit coupling, so its gap with that may be too wide."]}, "run_times": {"this_property": ["HSE06 single point with band energies, 2 runs (40 atoms, 3×3×3 k-mesh, bands at 3 k-points, spin-polarised): 4.9 to 7.8 min each on 32 vCPUs (Intel Xeon).", "PBEsol+U single point, 2 runs (40 atoms, 4 k-points, spin-polarised): 18 to 31 s each on 4 vCPUs (Intel Xeon).", "PBEsol+U search for the lowest filling of the orbitals (40 atoms, 4 k-points, spin-polarised, light settings): 33 s on 4 vCPUs (Intel Xeon).", "Together these used 6.9 vCPU-hours."]}}